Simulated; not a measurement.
{"formula": "CsBF4", "space_group": "Pnma", "property": "point defect", "of": {"defect": "F vacancy", "site": ["F", "4c", 0.4013, 0.25, 0.8405]}, "method": {"name": "HSE06 supercell at one k-point, with the atoms held where r²SCAN left them after a search in PBEsol, and corrected for its size", "program": "VASP 6.6.1, with our DFT code for the band gap and the permittivities, and pydefect 0.10.1 for the correction", "known_error": "Seven anion vacancies' levels were 0.5 eV from measured ones on average."}, "notes": ["Only the nearest neighbours are listed, so longer bonds may be left out.", "The remaining notes are on the crystal's structure and ground state.", "The gap of a halide in r²SCAN is typically 25 to 35% too narrow, by our tests."], "caution": "Some of these results are doubtful; see the notes after them.", "values": {"host_band_gap_eV": 10.04, "stable_charges": [1, 0, -1], "transition_levels": [{"charges": "+1/0", "above_valence_band_eV": 7.09, "below_conduction_band_eV": 2.95}, {"charges": "0/-1", "above_valence_band_eV": 8.93, "below_conduction_band_eV": 1.11}]}, "structure": {"cell": {"a": 9.73, "b": 5.702, "c": 7.653}, "sites": [["Cs", "4c", 0.1967, 0.25, 0.1559], ["B", "4c", 0.0406, 0.25, 0.7047], ["F", "4c", 0.1237, 0.25, 0.556], ["F", "4c", 0.4013, 0.25, 0.8405], ["F", "8d", 0.0693, 0.0494, 0.806]], "relaxed_in": "r²SCAN", "starting_structure": "a measured one from the Crystallography Open Database"}, "ground_state": {"method": "r²SCAN", "program": "our DFT code", "energy_above_hull_meV_per_atom": 0, "magnetic_order": "none"}, "notes_on_the_results": {"notes": ["Charges from +1 to −1 were calculated, in a supercell of 48 atoms whose images lie 9.5 Å apart. There, at one mean-value k-point, away from Γ, VASP relaxed eight defect structures with PBEsol, and then, with r²SCAN, the best at each charge that the defect held. A relaxation stops, often at its first step in the second functional, once it is predicted to gain under 4 meV more in the first or 8 meV in the second, and that gain is counted. One that runs out of steps may have up to 50 meV left. The size correction (after Kumagai and Oba) uses a static permittivity of 4.2 to 5.4 by axis. Of three sites it is on the one that is lowest at a charge of +1, by 0.14 and 0.20 eV in PBEsol. Its other charges were started only there, and on another site its levels may differ.", "VASP then ran HSE06 on three of the defect's structures and on the perfect cell, with the atoms held. Those are the states that were stable in r²SCAN or might become so, and the hybrid hasn't tested any other charge. The valence-band top is the perfect cell's highest level, moved by r²SCAN's step from its k-point to the true top, and the gap of 10.0 eV is HSE06's by our DFT code.", "As the Fermi level rises through the gap, the defect's charge goes from +1 to 0, then −1. (+1/0) lies 7.09 eV above the valence-band top and 2.95 eV below the conduction-band bottom. (0/−1) lies 8.93 eV above the valence-band top and 1.11 eV below the conduction-band bottom.", "Counting from the valence-band top, the study from r²SCAN's energies, in the same gap, has (+1/0) at 6.97 eV; (0/−1) at 8.93 eV.", "At a charge of +1, one B atom nearby moves 1.5 Å away from the site, and then has 4 F at 1.36 to 1.60 Å. At a charge of 0, with one unpaired electron and 71% of the atoms' spin on one B, its nearest B (at first 1.40 Å away) moves by under 0.05 Å on average. At a charge of −1, its nearest B (at first 1.40 Å away) moves about 0.15 Å inwards.", "HSE06 often makes so wide a gap too narrow, by a few tenths of an eV or, in the widest, by over 2 eV, so levels may lie further from one edge or both than is given, and one just inside the true gap may be missed.", "The remaining notes are on the crystal's structure and ground state.", "Learned potentials relaxed some other structures of this formula and put them higher, and DFT didn't calculate them, so one may still be lower."]}, "run_times": {"this_property": ["Our DFT code, r²SCAN single point (24 atoms, 24 k-points): 24 s on 4 vCPUs (Intel Xeon).", "Our DFT code, HSE06 single point (24 atoms, 18 k-points): 45 s on 16 vCPUs (AMD EPYC).", "Our DFT code, r²SCAN single point with band energies (24 atoms, 54 k-points, bands at 4 k-points): 34 s on 4 vCPUs (Intel Xeon).", "Our DFT code, r²SCAN DFPT Γ-point phonons, permittivity and Born charges with their ground state (24 atoms, 24 k-points, further k-points of its own for the field's response): 32 s on 16 vCPUs (AMD EPYC).", "pydefect, finite-size charge corrections, 9 runs: 2 to 3 s each on 4 vCPUs, summing to 20 s.", "Its runs, timed or not, include those on the perfect crystal, and the semilocal search for the defect's structures."]}}